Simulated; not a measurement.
{"material": "amorphous SiO₂/largely crystalline HfO₂ with an oxide layer of 50% Ac and 50% Zr", "family": "dipole layers between amorphous silica and largely crystalline hafnia", "design": {"dopant": "Zr", "codopant": "Ac", "share": 50}, "added_cations_1e14_per_cm2": {"Ac": 3.63, "Zr": 3.63}, "method": "Learned potentials made this structure. NEP89 quenched the two films, and PET-MAD relaxed them, and then, with every mass set to 25 u, melted the middle of the stack at 5000 K, held it at 3200 K for 4.5 ps, cooled it to 1400 K in 9 ps and then to 100 K, and relaxed it. r²SCAN at 500 eV (PAW, Γ point, dipole correction) then relaxed it for up to 12 steps, towards 0.12 eV/Å. Atoms tagged 0 stayed where the potentials put them, and those tagged 2 moved as one body. The undoped stacks' and crystalline oxides' values were calculated beforehand in the DFT code, with the same PAW files. A threshold shift is the vacuum step of a blank, which is the same stack with a layer of HfO₂, less this stack's.", "check_against_measurements": "This method missed its check: for six elements, differences between mean shifts were 0.32 V off, where 0.25 was allowed and predicting no change gives 0.44. That supports a large change's direction, and not its size. The other quantities are unchecked. No measured shift was compared for Ac. No measured shift was compared for Zr.", "limits": "There is no silicon channel, gate metal or fixed charge, and the layer was put at the interface by hand. The potentials have no explicit long-range electrostatics. PET-MAD's energies favour large dipoles more than r²SCAN's do, so it probably exaggerates differences between layers. The slab's free faces can set its gap. The melt's height is fixed by an assumed volume for each oxide, which the added thickness mostly repeats.", "note": "This is one small glass. Its step scatters from glass to glass by 0.6 to 1.2 V, depending on the layer, so only the mean of many is a prediction. A state's shares are as the DFT code divides it among the atoms, and another division would give other shares.", "zero_of_the_shifts": "The blank only adds HfO₂ to HfO₂, which should shift nothing, yet its vacuum step lies 0.26 ± 0.05 V from that of the stack with no layer, for an unknown cause. So the zero of these shifts is unsure by about that much, and those from the blank were mostly more negative than the measured ones.", "threshold_shift_of_all_cells_V": {"mean": -0.488, "standard_error": 0.071, "cells": 126, "mean_from_the_stack_with_no_layer": -0.225}, "r2SCAN": {"vacuum_step_hafnia_less_silica_eV": -1.534, "slab_gap_eV": 4.12, "highest_filled_state_shares": {"Si": 0.01, "O": 0.96, "Hf": 0.02, "Zr": 0.01, "Ac": 0.0}, "lowest_empty_state_shares": {"Si": 0.0, "O": 0.39, "Hf": 0.6, "Zr": 0.0, "Ac": 0.0}, "threshold_shift_V": -0.558, "largest_force_left_eV_per_angstrom": 0.102, "dopants": {"Ac": {"effective_coordination_number": 5.43, "oxygen_bond_angstrom": 2.519, "share_of_its_oxygens_on_Si": 0.38, "share_of_its_oxygens_on_Hf": 0.62}, "Zr": {"effective_coordination_number": 5.4, "oxygen_bond_angstrom": 2.108, "share_of_its_oxygens_on_Si": 0.2, "share_of_its_oxygens_on_Hf": 0.7}}, "Si_O_Si_bridges": 41, "oxygens_on_one_Si": 14, "O_O_bonds": 0}, "structure_from_the_learned_potentials": {"cell_angstrom": [10.5, 10.5, 30.0], "elements": "Si O Si Si Si O O O O Si O O Si O O O O O Si O O Si O O Si Si O Si O Si O O O O Si O O Si O Si O O O Si Si O Si Si Si O Si O O O Si O O O O O O O O Si O O O O O Si O O O Hf Hf Hf Hf Hf Hf O Hf O Hf O O O O O Hf Hf O O O O Hf O O O Hf O O O O O Hf O O O O Hf Hf Hf Hf O O O O O O O O Hf O Hf O O O Hf O O O O Hf O O O O Hf O Hf O O Hf O O O Zr O O O Zr O Ac O O O Zr Ac Ac Zr O Ac O O O O", "tags": "1111011000111011111000110010011000100100011110010011110001100100001101111212212111112121222112222111121212112122121122111121122111221122222212221111111111111111111111", "positions_angstrom": [[5.174, 8.788, 14.362], [7.232, 10.183, 11.51], [4.867, 5.023, 12.086], [2.326, 7.385, 9.766], [8.864, 7.868, 6.589], [8.43, 3.526, 17.32], [1.697, 6.065, 10.539], [5.533, 2.681, 6.926], [7.373, 4.471, 6.286], [2.384, 2.802, 9.142], [9.452, 8.519, 17.233], [9.213, 3.702, 10.542], [6.739, 6.434, 13.917], [10.433, 10.126, 8.817], [4.729, 9.954, 10.566], [8.7, 1.132, 10.027], [9.246, 8.24, 10.549], [3.325, 1.721, 9.966], [8.052, 7.534, 9.725], [9.747, 3.645, 5.637], [7.304, 3.575, 8.73], [9.928, 2.061, 6.017], [5.38, 8.919, 12.769], [9.814, 7.701, 14.804], [4.35, 5.27, 9.046], [6.373, 3.944, 7.437], [2.178, 8.629, 10.781], [0.784, 9.171, 7.805], [3.167, 4.187, 8.927], [1.769, 5.466, 12.032], [0.575, 4.311, 12.231], [6.188, 0.344, 5.907], [8.029, 0.079, 7.753], [1.421, 7.861, 8.49], [0.069, 3.065, 11.217], [2.064, 2.247, 7.678], [4.922, 0.519, 8.26], [6.369, 2.507, 13.256], [10.311, 8.581, 6.668], [8.949, 4.845, 6.419], [3.718, 6.763, 9.125], [1.283, 7.215, 16.684], [5.44, 10.111, 15.336], [8.54, 4.505, 9.308], [4.698, 0.869, 9.803], [1.906, 10.106, 7.122], [2.13, 1.106, 6.545], [7.385, 1.202, 10.993], [5.07, 1.144, 6.76], [5.334, 5.141, 7.777], [5.96, 9.185, 11.29], [3.703, 8.265, 14.772], [6.014, 1.702, 10.297], [8.036, 5.914, 9.899], [7.746, 10.481, 6.147], [3.649, 1.097, 5.962], [9.071, 6.394, 5.914], [5.088, 5.088, 10.491], [8.058, 6.486, 12.996], [9.815, 1.931, 7.646], [0.899, 1.515, 5.546], [5.052, 1.549, 13.345], [9.45, 4.824, 7.976], [9.256, 0.728, 8.585], [8.181, 7.773, 8.074], [7.981, 8.925, 5.707], [3.254, 4.895, 12.408], [7.629, 2.074, 12.32], [8.751, 1.072, 5.43], [0.132, 8.273, 16.087], [6.58, 8.008, 10.353], [1.07, 3.083, 9.953], [1.938, 9.477, 18.095], [7.072, 9.136, 24.141], [4.724, 1.741, 15.315], [8.822, 6.552, 23.042], [5.319, 1.3, 23.04], [3.317, 4.929, 20.373], [5.32, 6.549, 23.043], [7.011, 8.73, 18.474], [7.235, 5.074, 20.482], [7.262, 0.87, 18.839], [8.734, 2.431, 19.223], [3.065, 5.887, 18.616], [1.819, 10.43, 24.511], [8.88, 3.806, 20.725], [0.075, 5.143, 22.563], [1.715, 6.274, 20.844], [0.071, 9.138, 24.142], [1.82, 6.55, 23.047], [0.067, 10.392, 22.558], [1.842, 0.543, 20.712], [1.762, 3.693, 20.618], [3.568, 10.387, 22.556], [0.071, 3.886, 24.144], [7.072, 2.413, 22.752], [1.818, 2.736, 24.567], [5.271, 5.912, 20.643], [8.893, 7.63, 19.149], [4.037, 0.49, 18.76], [8.91, 6.348, 20.912], [8.822, 7.987, 24.569], [9.862, 4.871, 15.188], [5.32, 10.428, 24.512], [7.031, 10.118, 20.455], [0.072, 7.668, 22.752], [0.108, 1.61, 11.861], [10.475, 3.464, 18.83], [8.818, 10.429, 24.516], [3.718, 9.989, 20.453], [8.822, 1.3, 23.041], [3.571, 9.136, 24.14], [10.433, 10.296, 20.412], [1.82, 7.99, 24.57], [5.378, 1.019, 20.91], [0.291, 8.413, 19.813], [7.072, 10.386, 22.556], [3.57, 7.662, 22.754], [5.517, 8.87, 20.525], [6.832, 2.513, 14.82], [3.362, 8.138, 19.908], [5.367, 2.007, 19.056], [0.07, 2.42, 22.749], [9.857, 6.069, 13.726], [10.378, 6.081, 18.683], [7.072, 7.663, 22.753], [8.818, 5.178, 24.513], [1.798, 7.552, 18.831], [8.803, 1.099, 20.939], [8.664, 9.046, 20.569], [5.321, 2.736, 24.566], [3.567, 5.135, 22.56], [0.139, 4.864, 20.465], [3.939, 3.328, 19.24], [7.068, 5.137, 22.558], [3.57, 2.413, 22.752], [5.318, 5.178, 24.516], [3.569, 3.885, 24.143], [8.822, 2.737, 24.569], [1.818, 1.302, 23.038], [5.799, 1.987, 17.067], [5.321, 7.987, 24.567], [7.071, 3.884, 24.141], [1.82, 5.179, 24.523], [5.474, 5.54, 17.396], [1.595, 4.012, 16.795], [5.305, 7.306, 18.816], [6.428, 7.803, 14.808], [4.528, 3.708, 15.545], [3.045, 0.979, 16.105], [10.3, 4.654, 17.114], [4.19, 8.052, 17.358], [7.501, 10.15, 16.739], [6.779, 3.424, 19.43], [7.337, 6.324, 18.944], [5.83, 3.874, 12.618], [2.879, 9.492, 16.36], [1.925, 1.996, 18.328], [3.416, 5.746, 16.075], [6.531, 4.058, 16.479], [0.96, 9.548, 15.55], [0.262, 9.699, 11.518], [1.234, 6.544, 13.11], [6.956, 5.286, 15.012], [5.375, 6.266, 13.013], [10.107, 0.879, 18.739]]}, "structure_after_r2SCAN": {"cell_angstrom": [10.5, 10.5, 30.0], "elements": "Si O Si Si Si O O O O Si O O Si O O O O O Si O O Si O O Si Si O Si O Si O O O O Si O O Si O Si O O O Si Si O Si Si Si O Si O O O Si O O O O O O O O Si O O O O O Si O O O Hf Hf Hf Hf Hf Hf O Hf O Hf O O O O O Hf Hf O O O O Hf O O O Hf O O O O O Hf O O O O Hf Hf Hf Hf O O O O O O O O Hf O Hf O O O Hf O O O O Hf O O O O Hf O Hf O O Hf O O O Zr O O O Zr O Ac O O O Zr Ac Ac Zr O Ac O O O O", "tags": "1111011000111011111000110010011000100100011110010011110001100100001101111212212111112121222112222111121212112122121122111121122111221122222212221111111111111111111111", "positions_angstrom": [[5.044, 8.515, 14.243], [7.184, 10.122, 11.524], [4.773, 4.898, 12.062], [2.315, 7.355, 9.752], [8.864, 7.868, 6.589], [8.295, 3.123, 17.137], [1.633, 6.02, 10.449], [5.533, 2.681, 6.926], [7.373, 4.471, 6.286], [2.384, 2.802, 9.142], [9.376, 8.062, 17.153], [9.203, 3.654, 10.509], [6.664, 6.192, 13.945], [10.433, 10.126, 8.817], [4.714, 9.932, 10.542], [8.689, 1.091, 10.029], [9.23, 8.182, 10.558], [3.342, 1.736, 9.965], [8.045, 7.505, 9.709], [9.747, 3.645, 5.637], [7.304, 3.575, 8.73], [9.928, 2.061, 6.017], [5.309, 8.694, 12.665], [9.693, 7.47, 14.684], [4.35, 5.27, 9.046], [6.373, 3.944, 7.437], [2.213, 8.554, 10.808], [0.784, 9.171, 7.805], [3.167, 4.187, 8.927], [1.692, 5.444, 11.949], [0.497, 4.293, 12.188], [6.188, 0.344, 5.907], [8.029, 0.079, 7.753], [1.421, 7.861, 8.49], [0.04, 3.005, 11.198], [2.064, 2.247, 7.678], [4.922, 0.519, 8.26], [6.264, 2.334, 13.184], [10.311, 8.581, 6.668], [8.949, 4.845, 6.419], [3.718, 6.763, 9.125], [1.08, 6.69, 16.577], [5.255, 9.835, 15.218], [8.54, 4.491, 9.302], [4.696, 0.858, 9.802], [1.906, 10.106, 7.122], [2.13, 1.106, 6.545], [7.378, 1.134, 10.986], [5.07, 1.144, 6.76], [5.334, 5.141, 7.777], [5.927, 9.118, 11.242], [3.588, 7.978, 14.664], [6.026, 1.662, 10.278], [8.026, 5.889, 9.895], [7.746, 10.481, 6.147], [3.649, 1.097, 5.962], [9.071, 6.394, 5.914], [5.078, 5.078, 10.493], [7.921, 6.213, 12.949], [9.815, 1.931, 7.646], [0.899, 1.515, 5.546], [5.011, 1.295, 13.198], [9.45, 4.824, 7.976], [9.256, 0.728, 8.585], [8.181, 7.773, 8.074], [7.981, 8.925, 5.707], [3.148, 4.803, 12.309], [7.602, 2.018, 12.304], [8.751, 1.072, 5.43], [0.066, 7.871, 16.001], [6.561, 7.983, 10.273], [1.07, 3.055, 9.96], [1.83, 8.946, 18.035], [6.896, 8.556, 23.955], [4.566, 1.429, 15.167], [8.646, 5.972, 22.856], [5.143, 0.72, 22.853], [3.162, 4.418, 20.188], [5.144, 5.97, 22.857], [6.927, 8.231, 18.372], [7.064, 4.546, 20.294], [7.094, 0.374, 18.627], [8.57, 1.94, 19.013], [2.901, 5.404, 18.451], [1.642, 9.851, 24.324], [8.7, 3.272, 20.542], [-0.101, 4.563, 22.376], [1.537, 5.737, 20.678], [-0.105, 8.559, 23.956], [1.644, 5.97, 22.86], [-0.109, 9.813, 22.371], [1.678, 0.048, 20.554], [1.593, 3.177, 20.402], [3.392, 9.808, 22.369], [-0.105, 3.306, 23.957], [6.895, 1.833, 22.565], [1.642, 2.157, 24.381], [5.112, 5.376, 20.506], [8.738, 7.136, 19.023], [3.903, -0.05, 18.488], [8.739, 5.807, 20.75], [8.646, 7.408, 24.383], [9.781, 4.623, 14.993], [5.144, 9.849, 24.326], [6.872, 9.598, 20.237], [-0.105, 7.089, 22.565], [0.083, 1.573, 11.874], [10.286, 2.999, 18.636], [8.642, 9.849, 24.33], [3.527, 9.464, 20.216], [8.646, 0.721, 22.855], [3.395, 8.556, 23.954], [10.265, 9.797, 20.23], [1.644, 7.41, 24.384], [5.192, 0.483, 20.706], [0.132, 7.91, 19.718], [6.896, 9.806, 22.37], [3.394, 7.082, 22.568], [5.339, 8.374, 20.339], [6.708, 2.317, 14.734], [3.206, 7.579, 19.785], [5.216, 1.486, 18.858], [-0.106, 1.841, 22.562], [9.77, 5.847, 13.564], [10.22, 5.603, 18.55], [6.895, 7.083, 22.566], [8.641, 4.599, 24.327], [1.607, 7.021, 18.722], [8.617, 0.584, 20.747], [8.506, 8.54, 20.451], [5.144, 2.157, 24.38], [3.39, 4.556, 22.374], [-0.042, 4.335, 20.279], [3.806, 2.807, 19.132], [6.892, 4.557, 22.372], [3.393, 1.834, 22.566], [5.142, 4.598, 24.33], [3.393, 3.305, 23.957], [8.646, 2.157, 24.383], [1.642, 0.722, 22.852], [5.631, 1.626, 16.897], [5.145, 7.408, 24.38], [6.894, 3.305, 23.955], [1.644, 4.6, 24.336], [5.257, 5.113, 17.336], [1.425, 3.584, 16.625], [5.157, 6.803, 18.684], [6.377, 7.634, 14.741], [4.395, 3.385, 15.396], [2.904, 0.662, 15.977], [10.152, 4.247, 16.915], [4.159, 7.664, 17.224], [7.397, 9.576, 16.532], [6.617, 2.932, 19.201], [7.203, 5.802, 18.774], [5.654, 3.674, 12.548], [2.902, 9.17, 16.369], [1.743, 1.587, 18.197], [3.258, 5.386, 15.902], [6.385, 3.684, 16.41], [0.979, 9.123, 15.552], [0.273, 9.588, 11.602], [1.138, 6.521, 13.011], [6.856, 5.09, 15.079], [5.252, 6.05, 13.112], [9.944, 0.39, 18.562]]}, "run_times": ["melt and quench of 2 cells with the learned potential PET-MAD, 64 runs (166 atoms): 3,029 to 5,940 s each on 4 vCPUs (AMD EPYC, Intel Xeon).", "r²SCAN relaxation, 128 runs (166 atoms): 300 to 3,095 s each on 16 vCPUs (AMD EPYC, Intel Xeon).", "HSE06 single point, 4 runs (166 atoms): 790 to 1,558 s each on 16 vCPUs (AMD EPYC, Intel Xeon)."]}